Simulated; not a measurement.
{"subject": "Diffusion of S along the coincidence interface of Cu(111) with Mo(110)", "series": ["Solutes and the host's own atoms diffusing along the coincidence interface of Cu(111) with Mo(110), in which the moving element changes", "Diffusion of S along interfaces of Cu (fcc), in which the liner or cap changes"], "method": "Plane-wave PAW r²SCAN, at a cutoff of 450 eV, with no spin–orbit coupling, zero-point energy, tunnelling or entropy. The periodic cell has 184 sites and one defect, 8.8 Å from its images. Its size is fixed, as are the atoms at its second interface, 12.6 Å away through the Cu and 9.0 Å on the other side. The perfect crystal's cell has 108 sites, and meshes that are about as dense. A learned potential proposed the defect's forms and the hops between them, some of several atoms at once, from 4.5 Å into the Cu, where heights are negative, to 1.0 Å beyond the interface. The guest wasn't tried on the sites of the Mo or inside that, where it may lie lower. An optimiser of ours then relaxed on r²SCAN's forces the forms that might be lowest, and the forms and saddles of the lowest routes, aiming at 0.03 eV/Å, on 3 k-points and with a Gaussian smearing of 0.25 eV. Those runs had no spin. It passed by those of the host's hops that the potential, corrected by the case's DFT results, put about 0.3 eV or more under their route's top. Hops in which atoms pass from site to site in a ring round the cell were left out. Each relaxed hop was traced from end to end, in steps that move no atom by more than about 1 Å, so a short one may have no points but its ends and its top. No frequencies were calculated. Each energy is a single point on 24 k-points, with a search for lower electronic states, extrapolated from a smearing of 0.15 eV. There the program solves a few k-points and interpolates to the rest, and the search's trials take a coarser mesh. The other methods are such single points on r²SCAN's deciding structures, on 24 k-points, scaled to their own volume of Cu: PBEsol (360 eV, lengths × 0.9964) and RPBE (360 eV, lengths × 1.0269). Lengths, charges and moments are r²SCAN's. A route is a chain of hops that carries S on without end, at least partly along the named direction, and its migration barrier is its highest point over that defect's lowest form. A guest and its vacancy or extra atom travel together, within about half the cell's width, so routes on which they part are left out. Each activation energy counts from the lowest state in its own cell, so where the interface binds the mover it can have a higher one than the crystal and still carry more. An activation energy adds the cost of forming that defect from the lowest state of S in the same cell, with the host's atoms taken from or given to the perfect crystal.", "known_errors": "In random cases without a gap, a second search, twice as hard and on another potential, changed the easiest direction's value by 0.03 eV on average (2% of the mean value), and by over 0.1 eV in 4 of 32, and the other direction's by 0.02 eV on average (1% of the mean value), and by over 0.1 eV in 3 of 32. In tests, mostly of metals' grain boundaries, a new search in a cell of about twice the area changed the easiest direction's value by 0.15 eV on average (8% of the mean value), and by over 0.1 eV in 7 of 12, and the other direction's by 0.13 eV on average (6% of the mean value), and by over 0.1 eV in 3 of 11. One ordered boundary or interface at 0 K isn't a real one, which is more disordered and has many routes.", "lab_check": "This sort missed its lab check, of activation energies along wires' interfaces. Differences between liners or caps were off by 0.39 eV, or 128% of their measured size. Real liners and caps are often amorphous, and ours are crystals.", "clean_interface": {"method": "r²SCAN", "surface_cells_of_wire_and_partner": [10, 8], "angle_between_their_shortest_lattice_vectors_deg": 5.3, "wire_strain_percent": 0, "partner_principal_strains_percent": [0.3, -1.7], "wire_thickness_A": 12.6, "partner_thickness_A": 9.0, "wire_atoms_in_a_full_layer": 20, "wire_atoms_added_at_the_interface": 0, "wires_outer_layers": [{"atoms": 20, "spacing_from_the_partners_first_layer_A": 2.26}], "pairs_across_the_interface": {"Cu-Mo": {"shortest_A": 2.63, "within_3.43_A": {"pairs_per_nm2": 54.2, "mean_A": 2.83}}}, "work_of_separation_J_m2": 3.59, "work_of_parting_one_layer_within_the_wire_J_m2": 3.09, "found_by": "learned potentials' searches over translations and the number of the wire's atoms, with the lowest forms relaxed in r²SCAN. The orientation and termination were chosen, and the interface was kept sharp."}, "doubts": ["Some of these results are doubtful; see the notes after them."], "in_the_perfect_crystal": [{"defect": "S on a site", "searched": {"PET-MAD": {"starts": 5, "forms": 1}, "r²SCAN": {"forms": 1}}, "forms": [{"form": "A", "S": {"neighbours_A": {"Cu": [2.55, 2.55, 2.55, 2.56, 2.56, 2.56, 2.56, 2.56, 2.57, 2.57, 2.57, 2.57]}, "next_atom_beyond_those_A": 3.59, "Voronoi_volume_A3": 11.9, "from_the_nearest_Cu_site_A": 0.01, "Bader_charge_e": -0.75}, "over_the_lowest_form_eV": {"r²SCAN": 0.0}}], "lowest_form_over_the_lowest_state_of_S_here_eV": {"r²SCAN": 0.0, "PBEsol": 0.0, "RPBE": 0.0}}, {"defect": "S in place of Cu, with one Cu vacancy", "searched": {"PET-MAD": {"starts": 20, "forms": 5, "paths": 9}, "r²SCAN": {"forms": 1, "paths": 2}}, "forms": [{"form": "A", "S": {"neighbours_A": {"Cu": [2.4, 2.4, 2.41, 2.41, 2.55, 2.58, 2.7, 2.71, 2.72, 2.72, 2.81]}, "next_atom_beyond_those_A": 3.39, "Voronoi_volume_A3": 13.1, "from_the_nearest_Cu_site_A": 0.29, "Bader_charge_e": -0.74}, "emptiest_Cu_site_before_it_was_emptied": {"neighbours_A": {"Cu": [2.53, 2.53, 2.53, 2.53, 2.53, 2.53, 2.53, 2.53, 2.53, 2.53, 2.53, 2.53]}, "next_atom_beyond_those_A": 3.58, "Voronoi_volume_A3": 11.4}, "nearest_atom_to_that_site_now_A": 2.24, "S_to_that_A": 2.24, "over_the_lowest_form_eV": {"r²SCAN": 0.0}}], "lowest_form_over_the_lowest_state_of_S_here_eV": {"r²SCAN": 0.73, "PBEsol": 0.87, "RPBE": 0.64}, "main_hops": [{"hop": 1, "between_forms": ["A", "A"], "atoms_that_move_A": [["S", 1.96]], "S_at_the_top": {"neighbours_A": {"Cu": [2.25, 2.26, 2.29, 2.29]}, "next_atom_beyond_those_A": 2.73, "Voronoi_volume_A3": 14.4, "Bader_charge_e": -0.71}, "top_over_its_two_ends_eV": {"r²SCAN": [0.2, 0.2]}, "top_over_the_lowest_form_eV": {"r²SCAN": 0.2}}, {"hop": 2, "between_forms": ["A", "A"], "atoms_that_move_A": [["Cu", 2.5]], "Cu_at_the_top": {"neighbours_A": {"S": [2.25], "Cu": [2.34, 2.36, 2.36, 2.75, 2.75, 2.75, 2.76]}, "next_atom_beyond_those_A": 3.29, "Voronoi_volume_A3": 14.5, "Bader_charge_e": 0.2}, "top_over_its_two_ends_eV": {"r²SCAN": [0.74, 0.74]}, "top_over_the_lowest_form_eV": {"r²SCAN": 0.74}}], "lowest_route_in_any_direction": {"hops_in_a_repeat": 4, "repeat_A": 2.53, "highest_hop": 2, "migration_barrier_eV": {"r²SCAN": 0.74, "PBEsol": 0.74, "RPBE": 0.64}}}, {"defect": "S as an interstitial, or on a site beside an interstitial Cu atom", "not_calculated": "The learned potential put this defect's forms, and any routes that it found, over 1 eV above another's."}], "at_the_interface": [{"defect": "S on a site", "searched": {"PET-MAD": {"starts": 28, "forms": 12}, "r²SCAN": {"forms": 4}}, "forms": [{"form": "A", "S": {"height_A": -0.61, "neighbours_A": {"Cu": [2.33, 2.33, 2.68, 2.68, 2.9, 2.91, 2.94, 2.95], "Mo": [2.43, 2.5, 2.5]}, "next_atom_beyond_those_A": 3.29, "Voronoi_volume_A3": 13.1, "from_the_nearest_Cu_site_A": 0.5, "Bader_charge_e": -0.89}, "over_the_lowest_form_eV": {"r²SCAN": 0.0}}, {"form": "B", "S": {"height_A": -0.64, "neighbours_A": {"Cu": [2.26, 2.47, 2.59, 2.75, 2.84, 2.86, 2.9, 2.95], "Mo": [2.41, 2.45, 2.61]}, "next_atom_beyond_those_A": 3.25, "Voronoi_volume_A3": 13.1, "from_the_nearest_Cu_site_A": 0.52, "Bader_charge_e": -0.88}, "over_the_lowest_form_eV": {"r²SCAN": 0.01}}, {"form": "C", "S": {"height_A": -0.6, "neighbours_A": {"Cu": [2.33, 2.33, 2.67, 2.7, 2.82], "Mo": [2.44, 2.47, 2.48]}, "next_atom_beyond_those_A": 2.98, "Voronoi_volume_A3": 13.2, "from_the_nearest_Cu_site_A": 0.61, "Bader_charge_e": -0.9}, "over_the_lowest_form_eV": {"r²SCAN": 0.02}}], "lowest_form_over_the_lowest_state_of_S_here_eV": {"r²SCAN": 0.0, "PBEsol": 0.0, "RPBE": 0.0}}, {"defect": "S in place of Cu, with one Cu vacancy", "searched": {"PET-MAD": {"starts": 292, "forms": 239, "paths": 564}, "r²SCAN": {"forms": 22, "paths": 17, "further_tops_looked_at": 42}}, "forms": [{"form": "A", "S": {"height_A": -0.6, "neighbours_A": {"Cu": [2.39, 2.4, 2.64], "Mo": [2.41, 2.43, 2.7, 2.78]}, "next_atom_beyond_those_A": 3.21, "Voronoi_volume_A3": 15.3, "from_the_nearest_Cu_site_A": 1.28, "Bader_charge_e": -0.9}, "emptiest_Cu_site_before_it_was_emptied": {"height_A": -1.18, "neighbours_A": {"Cu": [2.38, 2.42, 2.51, 2.52, 2.53, 2.53, 2.54, 2.63, 2.66], "Mo": [2.66, 2.67]}, "next_atom_beyond_those_A": 3.38, "Voronoi_volume_A3": 12.2}, "nearest_atom_to_that_site_now_A": 1.36, "S_to_that_A": 1.36, "over_the_lowest_form_eV": {"r²SCAN": 0.0}}, {"form": "B", "S": {"height_A": -0.6, "neighbours_A": {"Cu": [2.34, 2.44, 2.61], "Mo": [2.41, 2.43, 2.72, 2.75]}, "next_atom_beyond_those_A": 3.24, "Voronoi_volume_A3": 15.3, "from_the_nearest_Cu_site_A": 1.12, "Bader_charge_e": -0.9}, "emptiest_Cu_site_before_it_was_emptied": {"height_A": -1.18, "neighbours_A": {"Cu": [2.38, 2.42, 2.51, 2.52, 2.53, 2.53, 2.54, 2.63, 2.66], "Mo": [2.66, 2.67]}, "next_atom_beyond_those_A": 3.38, "Voronoi_volume_A3": 12.2}, "nearest_atom_to_that_site_now_A": 1.57, "S_to_that_A": 1.57, "over_the_lowest_form_eV": {"r²SCAN": 0.06}}, {"form": "C", "S": {"height_A": -0.6, "neighbours_A": {"Cu": [2.35, 2.43, 2.68], "Mo": [2.39, 2.45, 2.67, 2.81]}, "next_atom_beyond_those_A": 3.12, "Voronoi_volume_A3": 15.2, "from_the_nearest_Cu_site_A": 1.01, "Bader_charge_e": -0.9}, "emptiest_Cu_site_before_it_was_emptied": {"height_A": -1.16, "neighbours_A": {"Cu": [2.38, 2.41, 2.48, 2.51, 2.52, 2.55, 2.58, 2.64, 2.66], "Mo": [2.64, 2.68]}, "next_atom_beyond_those_A": 3.34, "Voronoi_volume_A3": 12.2}, "nearest_atom_to_that_site_now_A": 1.64, "S_to_that_A": 1.64, "over_the_lowest_form_eV": {"r²SCAN": 0.07}}, {"form": "D", "S": {"height_A": -0.95, "neighbours_A": {"Cu": [2.31, 2.36, 2.37, 2.58, 2.72, 2.77, 2.87], "Mo": [2.4, 2.52]}, "next_atom_beyond_those_A": 3.01, "Voronoi_volume_A3": 12.9, "from_the_nearest_Cu_site_A": 0.28, "Bader_charge_e": -0.86}, "emptiest_Cu_site_before_it_was_emptied": {"height_A": -1.16, "neighbours_A": {"Cu": [2.38, 2.41, 2.48, 2.51, 2.52, 2.55, 2.58, 2.64, 2.66], "Mo": [2.64, 2.68]}, "next_atom_beyond_those_A": 3.34, "Voronoi_volume_A3": 12.2}, "nearest_atom_to_that_site_now_A": 2.04, "S_to_that_A": 2.52, "over_the_lowest_form_eV": {"r²SCAN": 0.43}}, {"form": "E", "S": {"height_A": -0.92, "neighbours_A": {"Cu": [2.35, 2.36, 2.39, 2.68, 2.71, 2.76, 2.86, 2.92], "Mo": [2.39, 2.52]}, "next_atom_beyond_those_A": 3.14, "Voronoi_volume_A3": 13.0, "from_the_nearest_Cu_site_A": 0.3, "Bader_charge_e": -0.86}, "emptiest_Cu_site_before_it_was_emptied": {"height_A": -1.18, "neighbours_A": {"Cu": [2.38, 2.42, 2.51, 2.52, 2.53, 2.53, 2.54, 2.63, 2.66], "Mo": [2.66, 2.67]}, "next_atom_beyond_those_A": 3.38, "Voronoi_volume_A3": 12.2}, "nearest_atom_to_that_site_now_A": 1.97, "S_to_that_A": 2.55, "over_the_lowest_form_eV": {"r²SCAN": 0.54}}, {"form": "F", "S": {"height_A": -1.01, "neighbours_A": {"Cu": [2.28, 2.42, 2.42, 2.64, 2.69, 2.71, 2.72, 2.8], "Mo": [2.47, 2.55]}, "next_atom_beyond_those_A": 3.24, "Voronoi_volume_A3": 12.9, "from_the_nearest_Cu_site_A": 0.19, "Bader_charge_e": -0.85}, "emptiest_Cu_site_before_it_was_emptied": {"height_A": -3.24, "neighbours_A": {"Cu": [2.48, 2.49, 2.5, 2.51, 2.52, 2.52, 2.52, 2.52, 2.55, 2.56, 2.58, 2.58]}, "next_atom_beyond_those_A": 3.53, "Voronoi_volume_A3": 11.4}, "nearest_atom_to_that_site_now_A": 2.42, "S_to_that_A": 2.6, "over_the_lowest_form_eV": {"r²SCAN": 0.59}}, {"form": "G", "S": {"height_A": -1.02, "neighbours_A": {"Cu": [2.35, 2.38, 2.38, 2.64, 2.68, 2.73, 2.79, 2.89], "Mo": [2.5, 2.5]}, "next_atom_beyond_those_A": 3.44, "Voronoi_volume_A3": 13.5, "from_the_nearest_Cu_site_A": 0.23, "Bader_charge_e": -0.83}, "emptiest_Cu_site_before_it_was_emptied": {"height_A": -3.18, "neighbours_A": {"Cu": [2.48, 2.5, 2.51, 2.52, 2.52, 2.52, 2.54, 2.54, 2.55, 2.55, 2.57, 2.66]}, "next_atom_beyond_those_A": 3.44, "Voronoi_volume_A3": 11.6}, "nearest_atom_to_that_site_now_A": 2.43, "S_to_that_A": 2.52, "over_the_lowest_form_eV": {"r²SCAN": 0.6}}], "lowest_form_over_the_lowest_state_of_S_here_eV": {"r²SCAN": 0.16, "PBEsol": 0.35, "RPBE": 0.31}, "main_hops": [{"hop": 1, "between_forms": ["D", "E"], "atoms_that_move_A": [["S", 2.69], ["Cu", 1.92], ["Cu", 1.78]], "S_at_the_top": {"height_A": -1.41, "neighbours_A": {"Cu": [2.17, 2.21, 2.24, 2.51, 2.55], "Mo": [2.39]}, "next_atom_beyond_those_A": 3.07, "Voronoi_volume_A3": 13.9, "Bader_charge_e": -0.81}, "top_over_its_two_ends_eV": {"r²SCAN": [0.71, 0.61]}, "top_over_the_lowest_form_eV": {"r²SCAN": 1.14}}, {"hop": 2, "between_forms": ["one that isn't listed", "one that isn't listed"], "atoms_that_move_A": [["Cu", 2.94], ["Cu", 0.83], ["Cu", 0.83]], "Cu_at_the_top": {"height_A": -1.28, "neighbours_A": {"S": [2.35], "Cu": [2.39, 2.4, 2.6, 2.61, 2.83, 2.87], "Mo": [2.61]}, "next_atom_beyond_those_A": 3.09, "Voronoi_volume_A3": 15.0, "Bader_charge_e": 0.06}, "top_over_the_lowest_form_eV": {"r²SCAN": 1.15}}, {"hop": 3, "between_forms": ["one that isn't listed", "one that isn't listed"], "atoms_that_move_A": [["Cu", 2.35]], "Cu_at_the_top": {"height_A": -3.14, "neighbours_A": {"S": [2.28], "Cu": [2.37, 2.37, 2.41]}, "next_atom_beyond_those_A": 2.72, "Voronoi_volume_A3": 14.7, "Bader_charge_e": 0.21}, "top_over_the_lowest_form_eV": {"r²SCAN": 1.19}}, {"hop": 4, "between_forms": ["B", "one that isn't listed"], "atoms_that_move_A": [["Cu", 2.34], ["S", 1.34]], "S_at_the_top": {"height_A": -0.55, "neighbours_A": {"Cu": [2.12, 2.39, 2.65], "Mo": [2.35, 2.37, 2.56]}, "next_atom_beyond_those_A": 2.95, "Voronoi_volume_A3": 13.3, "Bader_charge_e": -0.93}, "top_over_the_lowest_form_eV": {"r²SCAN": 1.2}}, {"hop": 5, "between_forms": ["one that isn't listed", "F"], "atoms_that_move_A": [["Cu", 2.55]], "Cu_at_the_top": {"height_A": -2.04, "neighbours_A": {"S": [2.24], "Cu": [2.35, 2.39, 2.41, 2.54, 2.55, 2.77, 2.77]}, "next_atom_beyond_those_A": 3.24, "Voronoi_volume_A3": 14.3, "Bader_charge_e": 0.16}, "top_over_the_lowest_form_eV": {"r²SCAN": 1.21}}, {"hop": 6, "between_forms": ["B", "D"], "atoms_that_move_A": [["Cu", 2.41], ["S", 1.47]], "S_at_the_top": {"height_A": -0.92, "neighbours_A": {"Cu": [2.2, 2.36, 2.37, 2.61, 2.64, 2.72, 2.73, 2.88], "Mo": [2.41, 2.55]}, "next_atom_beyond_those_A": 3.31, "Voronoi_volume_A3": 12.3, "Bader_charge_e": -0.86}, "top_over_its_two_ends_eV": {"r²SCAN": [1.19, 0.82]}, "top_over_the_lowest_form_eV": {"r²SCAN": 1.25}}, {"hop": 7, "between_forms": ["one that isn't listed", "one that isn't listed"], "atoms_that_move_A": [["Cu", 2.47]], "Cu_at_the_top": {"height_A": -2.0, "neighbours_A": {"Cu": [2.35, 2.4, 2.43, 2.53, 2.54, 2.74, 2.79], "S": [2.46]}, "next_atom_beyond_those_A": 3.18, "Voronoi_volume_A3": 14.6, "Bader_charge_e": 0.13}, "top_over_the_lowest_form_eV": {"r²SCAN": 1.25}}, {"hop": 8, "between_forms": ["F", "G"], "atoms_that_move_A": [["Cu", 2.51]], "Cu_at_the_top": {"height_A": -3.14, "neighbours_A": {"S": [2.28], "Cu": [2.33, 2.36, 2.38]}, "next_atom_beyond_those_A": 2.65, "Voronoi_volume_A3": 14.7, "Bader_charge_e": 0.2}, "top_over_its_two_ends_eV": {"r²SCAN": [0.68, 0.68]}, "top_over_the_lowest_form_eV": {"r²SCAN": 1.28}}], "lowest_route_along_[-101]": {"hops_in_a_repeat": 25, "repeat_A": {"[-101]": 12.64, "[1-21]": 0.0}, "highest_hop": 8, "migration_barrier_eV": {"r²SCAN": 1.28, "PBEsol": 1.22, "RPBE": 1.08}}, "lowest_route_along_[1-21]": {"hops_in_a_repeat": 8, "repeat_A": {"[-101]": 0.0, "[1-21]": 4.38}, "highest_hop": 6, "migration_barrier_eV": {"r²SCAN": 1.25, "PBEsol": 1.16, "RPBE": 1.08}}}, {"defect": "S as an interstitial, or on a site beside an interstitial Cu atom", "searched": {"PET-MAD": {"starts": 179, "forms": 43, "paths": 384}, "r²SCAN": {"forms": 9, "paths": 12, "further_tops_looked_at": 43}}, "forms": [{"form": "A", "S": {"height_A": 0.12, "neighbours_A": {"Cu": [2.11, 2.25, 2.26], "Mo": [2.27, 2.27, 2.44, 2.44]}, "next_atom_beyond_those_A": 3.11, "Voronoi_volume_A3": 10.9, "from_the_nearest_Cu_site_A": 1.5, "Bader_charge_e": -1.09}, "over_the_lowest_form_eV": {"r²SCAN": 0.0}}, {"form": "B", "S": {"height_A": 0.12, "neighbours_A": {"Cu": [2.11, 2.19, 2.35], "Mo": [2.26, 2.27, 2.44, 2.44]}, "next_atom_beyond_those_A": 2.97, "Voronoi_volume_A3": 10.9, "from_the_nearest_Cu_site_A": 1.58, "Bader_charge_e": -1.09}, "over_the_lowest_form_eV": {"r²SCAN": 0.06}}, {"form": "C", "S": {"height_A": 0.14, "neighbours_A": {"Cu": [2.12, 2.24, 2.25], "Mo": [2.27, 2.27, 2.44, 2.44]}, "next_atom_beyond_those_A": 3.12, "Voronoi_volume_A3": 10.8, "from_the_nearest_Cu_site_A": 1.46, "Bader_charge_e": -1.09}, "over_the_lowest_form_eV": {"r²SCAN": 0.08}}, {"form": "D", "S": {"height_A": 0.14, "neighbours_A": {"Cu": [2.12, 2.18, 2.34], "Mo": [2.26, 2.27, 2.44, 2.44]}, "next_atom_beyond_those_A": 2.99, "Voronoi_volume_A3": 10.8, "from_the_nearest_Cu_site_A": 1.54, "Bader_charge_e": -1.09}, "over_the_lowest_form_eV": {"r²SCAN": 0.11}}], "lowest_form_over_the_lowest_state_of_S_here_eV": {"r²SCAN": 0.73, "PBEsol": 0.61, "RPBE": 0.2}, "main_hops": [{"hop": 1, "between_forms": ["C", "D"], "atoms_that_move_A": [["S", 2.67]], "S_at_the_top": {"height_A": -0.31, "neighbours_A": {"Cu": [2.03, 2.19, 2.28, 2.56], "Mo": [2.26, 2.28, 2.61]}, "next_atom_beyond_those_A": 3.06, "Voronoi_volume_A3": 11.1, "Bader_charge_e": -0.96}, "top_over_its_two_ends_eV": {"r²SCAN": [1.23, 1.19]}, "top_over_the_lowest_form_eV": {"r²SCAN": 1.31}}, {"hop": 2, "between_forms": ["A", "B"], "atoms_that_move_A": [["S", 2.69]], "S_at_the_top": {"height_A": -0.25, "neighbours_A": {"Cu": [2.03, 2.27, 2.35], "Mo": [2.24, 2.32, 2.47]}, "next_atom_beyond_those_A": 2.82, "Voronoi_volume_A3": 11.4, "Bader_charge_e": -0.96}, "top_over_its_two_ends_eV": {"r²SCAN": [1.45, 1.4]}, "top_over_the_lowest_form_eV": {"r²SCAN": 1.45}}], "lowest_route_along_[-101]": {"hops_in_a_repeat": 8, "repeat_A": {"[-101]": 12.64, "[1-21]": 0.0}, "highest_hop": 1, "migration_barrier_eV": {"r²SCAN": 1.31, "PBEsol": 1.4, "RPBE": 1.24}}, "lowest_route_along_[1-21]": {"hops_in_a_repeat": 2, "repeat_A": {"[-101]": 0.0, "[1-21]": 4.38}, "highest_hop": 2, "migration_barrier_eV": {"r²SCAN": 1.45, "PBEsol": 1.56, "RPBE": 1.32}}}], "result": {"in the perfect crystal": {"carried_in_r²SCAN_by": "S in place of Cu, with one Cu vacancy", "activation_energy_eV": {"r²SCAN": 1.47, "PBEsol": 1.61, "RPBE": 1.28}}, "along [-101]": {"carried_in_r²SCAN_by": "S in place of Cu, with one Cu vacancy", "activation_energy_eV": {"r²SCAN": 1.44, "PBEsol": 1.57, "RPBE": 1.4}}, "along [1-21]": {"carried_in_r²SCAN_by": "S in place of Cu, with one Cu vacancy", "activation_energy_eV": {"r²SCAN": 1.41, "PBEsol": 1.51, "RPBE": 1.39}}, "segregation_energy_eV_negative_if_bound": {"r²SCAN": -0.73, "PBEsol": -0.7, "RPBE": -0.82}, "easiest_top_over_the_lowest_state_in_the_perfect_crystal_eV": {"r²SCAN": 0.68, "PBEsol": 0.81, "RPBE": 0.57}, "easiest_direction_less_the_perfect_crystal_eV": {"r²SCAN": -0.06, "PBEsol": -0.1, "RPBE": 0.11}, "agreement": "The methods disagree on the sign. In r²SCAN and PBEsol the activation energy is lower along the interface. In RPBE the activation energy is higher along the interface. They span 0.21 eV, or 191% of the largest.", "with_the_segregation_energy_counted": {"about": "That difference plus the segregation energy is the change in the activation energy of the flux of S, while it's dilute and in equilibrium with the perfect crystal. A strongly bound one soon fills its sites, and then gains less.", "easiest_direction_less_the_perfect_crystal_eV": {"r²SCAN": -0.79, "PBEsol": -0.81, "RPBE": -0.71}, "agreement": "The methods agree on the sign. In r²SCAN, PBEsol and RPBE that flux has a lower activation energy along the interface. They span 0.10 eV, or 12% of the largest."}, "log10_rates": {"about": "The common logarithm of (kT/h) exp(−E/kT), per second, with that activation energy as E. The prefactor is assumed, and entropies and correlation are left out, so it may be off by a few powers of ten.", "at_100_C": {"easiest direction": {"r²SCAN": -6.2, "PBEsol": -7.5, "RPBE": -5.9, "spread": 1.6}, "perfect crystal": {"r²SCAN": -7.0, "PBEsol": -8.9, "RPBE": -4.4, "spread": 4.5}}, "at_400_C": {"easiest direction": {"r²SCAN": 2.6, "PBEsol": 1.8, "RPBE": 2.7, "spread": 0.9}, "perfect crystal": {"r²SCAN": 2.1, "PBEsol": 1.1, "RPBE": 3.6, "spread": 2.5}}}}, "structures": {"of": "S in place of Cu, with one Cu vacancy, at the interface, relaxed in r²SCAN", "cell_A": [[0.0, 8.7579, 0.0], [-12.641, 0.0, 0.0], [0.0, 0.8356, 21.565]], "interface_at_z_A": 10.78, "symbols": "Mo Mo Mo Mo Mo Mo Mo Mo Mo Mo Mo Mo Mo Mo Mo Mo Cu Cu Cu Cu Cu Cu Cu Cu Cu Cu Cu Cu Cu Cu Cu Cu Cu Cu Cu Cu Mo Mo Mo Mo Mo Mo Mo Mo Mo Mo Mo Mo Mo Mo Mo Mo Mo Mo Mo Mo Mo Mo Mo Mo Mo Mo Mo Mo Mo Mo Mo Mo Mo Mo Mo Mo Mo Mo Mo Mo Mo Mo Mo Mo Mo Mo Mo Mo Cu Cu Cu Cu Cu Cu Cu Cu Cu Cu Cu Cu Cu Cu Cu Cu Cu Cu Cu Cu Cu Cu Cu Cu Cu Cu Cu Cu Cu Cu Cu Cu Cu Cu Cu Cu Cu Cu Cu Cu Cu Cu Cu Cu Cu Cu Cu Cu Cu Cu Cu Cu Cu Cu Cu Cu Cu Cu Cu Cu Cu Cu Cu Cu Cu Cu Cu Cu Cu Cu Cu Cu Cu Cu Cu Cu Cu Cu Cu Cu Cu Cu Cu Cu Cu Cu Cu Cu Cu Cu Cu Cu Cu Cu Cu Cu Cu Cu S", "lowest_form_A": [[-3.16, 2.21, 18.61], [-1.58, 4.44, 18.61], [-12.64, 2.3, 18.58], [-11.06, 4.5, 18.57], [-9.48, 2.3, 18.58], [-7.9, 4.44, 18.61], [-6.32, 2.21, 18.61], [-4.74, 4.38, 18.6], [-3.16, 6.59, 18.61], [-1.58, 8.82, 18.61], [-12.64, 6.68, 18.58], [-11.06, 8.88, 18.57], [-9.48, 6.68, 18.58], [-7.9, 8.82, 18.61], [-6.32, 6.59, 18.61], [-4.74, 8.76, 18.6], [-3.46, 3.55, 20.86], [-4.74, 1.41, 20.83], [-0.95, 3.27, 20.89], [-2.2, 1.24, 20.91], [-11.06, 3.08, 20.79], [-12.34, 0.94, 20.82], [-8.52, 3.27, 20.89], [-9.78, 0.94, 20.82], [-6.01, 3.55, 20.86], [-7.27, 1.24, 20.91], [-3.46, 7.93, 20.86], [-4.74, 5.79, 20.83], [-0.95, 7.64, 20.89], [-2.2, 5.62, 20.91], [-11.06, 7.46, 20.79], [-12.34, 5.32, 20.82], [-8.52, 7.64, 20.89], [-9.78, 5.32, 20.82], [-6.01, 7.93, 20.86], [-7.27, 5.62, 20.91], [-11.02, 2.29, 11.92], [-9.46, 4.47, 11.92], [-7.88, 2.23, 11.91], [-6.31, 4.39, 11.94], [-4.73, 2.19, 11.94], [-3.2, 4.38, 11.97], [-1.57, 2.26, 11.84], [-12.56, 4.49, 11.95], [-12.63, 2.27, 14.1], [-11.02, 4.47, 14.16], [-9.46, 2.26, 14.13], [-7.89, 4.43, 14.13], [-6.31, 2.22, 14.15], [-4.75, 4.4, 14.17], [-3.14, 2.22, 14.13], [-1.57, 4.43, 14.14], [-1.57, 2.25, 16.37], [-12.63, 4.46, 16.37], [-11.05, 2.28, 16.37], [-9.47, 4.46, 16.37], [-7.89, 2.25, 16.38], [-6.31, 4.41, 16.39], [-4.73, 2.21, 16.39], [-3.15, 4.42, 16.38], [-11.03, 6.67, 11.91], [-9.46, 8.85, 11.91], [-7.88, 6.62, 11.91], [-6.3, 8.77, 11.93], [-4.73, 6.57, 11.94], [-3.13, 8.79, 11.9], [-1.54, 6.62, 11.83], [-12.63, 8.84, 11.88], [-12.63, 6.65, 14.11], [-11.06, 8.84, 14.12], [-9.46, 6.65, 14.14], [-7.89, 8.81, 14.14], [-6.3, 6.61, 14.15], [-4.72, 8.78, 14.14], [-3.14, 6.6, 14.12], [-1.57, 8.81, 14.09], [-1.57, 6.63, 16.37], [-12.64, 8.84, 16.36], [-11.05, 6.67, 16.37], [-9.47, 8.84, 16.37], [-7.89, 6.63, 16.38], [-6.31, 8.79, 16.39], [-4.72, 6.6, 16.39], [-3.14, 8.79, 16.38], [-2.23, 1.84, 1.41], [-3.49, 4.07, 1.41], [-12.33, 1.74, 1.35], [-0.96, 3.98, 1.38], [-9.78, 1.74, 1.34], [-11.06, 3.92, 1.33], [-7.24, 1.84, 1.4], [-8.51, 3.98, 1.38], [-4.73, 1.89, 1.39], [-5.98, 4.07, 1.4], [-7.26, 3.29, 3.46], [-8.52, 1.08, 3.43], [-4.73, 3.31, 3.48], [-5.99, 1.12, 3.47], [-2.21, 3.29, 3.48], [-3.48, 1.12, 3.48], [-12.32, 3.25, 3.42], [-0.94, 1.09, 3.44], [-9.79, 3.25, 3.4], [-11.05, 1.05, 3.4], [-6.0, 2.58, 5.54], [-7.27, 0.37, 5.52], [-3.46, 2.58, 5.55], [-4.73, 0.4, 5.54], [-0.93, 2.55, 5.52], [-2.19, 0.37, 5.51], [-11.05, 2.52, 5.47], [-12.3, 0.34, 5.48], [-8.53, 2.54, 5.49], [-9.8, 0.33, 5.48], [-4.72, 1.92, 7.63], [-6.0, 4.09, 7.6], [-2.18, 1.85, 7.57], [-3.46, 4.07, 7.62], [-12.3, 1.76, 7.55], [-0.94, 4.0, 7.64], [-9.8, 1.75, 7.55], [-11.06, 3.93, 7.57], [-7.27, 1.85, 7.57], [-8.55, 3.98, 7.55], [-3.4, 1.46, 9.69], [-4.76, 3.6, 9.73], [-0.91, 1.0, 9.58], [-11.05, 0.86, 9.69], [-12.28, 3.06, 9.67], [-8.51, 1.05, 9.61], [-9.76, 3.12, 9.65], [-5.99, 1.36, 9.69], [-7.27, 3.4, 9.63], [-2.23, 6.22, 1.41], [-3.49, 8.45, 1.4], [-12.33, 6.12, 1.35], [-0.96, 8.36, 1.38], [-9.79, 6.12, 1.35], [-11.06, 8.29, 1.33], [-7.24, 6.22, 1.4], [-8.51, 8.36, 1.38], [-4.73, 6.27, 1.39], [-5.98, 8.45, 1.4], [-7.25, 7.67, 3.46], [-8.52, 5.46, 3.43], [-4.73, 7.69, 3.47], [-5.99, 5.5, 3.47], [-2.21, 7.67, 3.46], [-3.47, 5.49, 3.49], [-12.32, 7.63, 3.41], [-0.95, 5.46, 3.45], [-9.79, 7.63, 3.4], [-11.06, 5.43, 3.41], [-5.99, 6.96, 5.54], [-7.26, 4.75, 5.52], [-3.46, 6.96, 5.53], [-4.73, 4.77, 5.55], [-0.92, 6.92, 5.49], [-2.19, 4.75, 5.56], [-11.05, 6.9, 5.47], [-12.32, 4.71, 5.51], [-8.53, 6.91, 5.49], [-9.8, 4.71, 5.48], [-4.72, 6.29, 7.62], [-6.0, 8.47, 7.6], [-2.18, 6.25, 7.58], [-3.46, 8.48, 7.59], [-12.29, 6.13, 7.55], [-0.9, 8.35, 7.54], [-9.81, 6.13, 7.55], [-11.06, 8.31, 7.57], [-7.27, 6.23, 7.57], [-8.55, 8.36, 7.55], [-3.46, 5.76, 9.68], [-4.72, 8.0, 9.72], [0.27, 7.4, 9.66], [-2.23, 7.83, 9.6], [-11.02, 5.25, 9.68], [-8.49, 5.44, 9.61], [-9.78, 7.49, 9.65], [-6.0, 5.74, 9.69], [-7.26, 7.79, 9.62], [-1.56, 4.39, 10.18]], "top_of_the_easiest_route_A": [[-3.16, 2.21, 18.61], [-1.58, 4.44, 18.61], [-12.64, 2.3, 18.58], [-11.06, 4.5, 18.57], [-9.48, 2.3, 18.58], [-7.9, 4.44, 18.61], [-6.32, 2.21, 18.61], [-4.74, 4.38, 18.6], [-3.16, 6.59, 18.61], [-1.58, 8.82, 18.61], [-12.64, 6.68, 18.58], [-11.06, 8.88, 18.57], [-9.48, 6.68, 18.58], [-7.9, 8.82, 18.61], [-6.32, 6.59, 18.61], [-4.74, 8.76, 18.6], [-3.46, 3.55, 20.86], [-4.74, 1.41, 20.83], [-0.95, 3.27, 20.89], [-2.2, 1.24, 20.91], [-11.06, 3.08, 20.79], [-12.34, 0.94, 20.82], [-8.52, 3.27, 20.89], [-9.78, 0.94, 20.82], [-6.01, 3.55, 20.86], [-7.27, 1.24, 20.91], [-3.46, 7.93, 20.86], [-4.74, 5.79, 20.83], [-0.95, 7.64, 20.89], [-2.2, 5.62, 20.91], [-11.06, 7.46, 20.79], [-12.34, 5.32, 20.82], [-8.52, 7.64, 20.89], [-9.78, 5.32, 20.82], [-6.01, 7.93, 20.86], [-7.27, 5.62, 20.91], [-11.05, 2.32, 11.93], [-9.47, 4.46, 11.89], [-7.89, 2.25, 11.91], [-6.31, 4.4, 11.93], [-4.73, 2.2, 11.95], [-3.1, 4.38, 11.84], [-1.57, 2.22, 11.95], [-12.63, 4.46, 11.9], [-12.64, 2.25, 14.13], [-11.05, 4.47, 14.13], [-9.48, 2.27, 14.11], [-7.89, 4.43, 14.14], [-6.32, 2.22, 14.15], [-4.73, 4.4, 14.13], [-3.16, 2.23, 14.15], [-1.58, 4.42, 14.12], [-1.57, 2.25, 16.38], [-12.64, 4.46, 16.37], [-11.05, 2.28, 16.36], [-9.47, 4.46, 16.37], [-7.89, 2.25, 16.38], [-6.31, 4.42, 16.38], [-4.73, 2.22, 16.39], [-3.15, 4.41, 16.39], [-11.04, 6.65, 11.91], [-9.46, 8.84, 11.91], [-7.9, 6.62, 11.9], [-6.32, 8.78, 11.92], [-4.75, 6.57, 11.94], [-3.18, 8.76, 11.96], [-1.59, 6.6, 11.91], [-12.62, 8.79, 11.93], [-12.63, 6.63, 14.13], [-11.05, 8.83, 14.13], [-9.47, 6.63, 14.13], [-7.9, 8.81, 14.13], [-6.32, 6.6, 14.14], [-4.74, 8.78, 14.15], [-3.15, 6.58, 14.14], [-1.57, 8.8, 14.15], [-1.57, 6.62, 16.38], [-12.64, 8.84, 16.37], [-11.05, 6.66, 16.37], [-9.47, 8.84, 16.37], [-7.89, 6.63, 16.38], [-6.32, 8.79, 16.39], [-4.73, 6.59, 16.38], [-3.16, 8.79, 16.38], [-2.22, 1.86, 1.41], [-3.48, 4.08, 1.4], [-12.32, 1.76, 1.35], [-0.95, 3.99, 1.38], [-9.78, 1.76, 1.35], [-11.05, 3.93, 1.33], [-7.23, 1.86, 1.4], [-8.5, 3.99, 1.38], [-4.72, 1.91, 1.4], [-5.97, 4.08, 1.4], [-7.23, 3.32, 3.46], [-8.5, 1.1, 3.42], [-4.71, 3.34, 3.49], [-5.98, 1.14, 3.48], [-2.19, 3.32, 3.47], [-3.46, 1.15, 3.49], [-12.3, 3.27, 3.41], [-0.93, 1.1, 3.44], [-9.77, 3.27, 3.41], [-11.04, 1.08, 3.41], [-5.96, 2.61, 5.55], [-7.24, 0.4, 5.52], [-3.44, 2.63, 5.56], [-4.71, 0.44, 5.56], [-0.89, 2.58, 5.5], [-2.17, 0.42, 5.53], [-11.02, 2.55, 5.48], [-12.28, 0.38, 5.5], [-8.5, 2.56, 5.49], [-9.76, 0.36, 5.46], [-4.67, 1.97, 7.65], [-5.95, 4.12, 7.62], [-2.14, 1.94, 7.56], [-3.36, 4.14, 7.72], [-12.26, 1.86, 7.62], [-0.88, 4.11, 7.44], [-9.77, 1.78, 7.55], [-11.02, 3.98, 7.54], [-7.23, 1.88, 7.57], [-8.52, 4.0, 7.54], [-3.33, 1.59, 9.75], [-4.7, 3.68, 9.75], [-2.1, -0.8, 9.63], [-0.92, 3.23, 9.63], [-10.95, 0.87, 9.7], [-8.46, 1.06, 9.61], [-9.76, 3.1, 9.64], [-5.96, 1.41, 9.7], [-7.24, 3.42, 9.62], [-2.23, 6.24, 1.4], [-3.48, 8.46, 1.4], [-12.32, 6.14, 1.34], [-0.95, 8.37, 1.38], [-9.77, 6.13, 1.34], [-11.05, 8.31, 1.33], [-7.23, 6.23, 1.4], [-8.5, 8.37, 1.38], [-4.73, 6.29, 1.39], [-5.97, 8.46, 1.4], [-7.24, 7.7, 3.46], [-8.5, 5.48, 3.43], [-4.72, 7.72, 3.48], [-5.97, 5.52, 3.48], [-2.2, 7.7, 3.46], [-3.47, 5.53, 3.47], [-12.3, 7.66, 3.41], [-0.93, 5.49, 3.42], [-9.77, 7.65, 3.4], [-11.03, 5.46, 3.38], [-5.98, 6.99, 5.55], [-7.23, 4.78, 5.52], [-3.46, 7.02, 5.53], [-4.69, 4.81, 5.58], [-0.9, 6.96, 5.48], [-2.19, 4.81, 5.5], [-11.02, 6.93, 5.46], [-12.27, 4.76, 5.44], [-8.51, 6.94, 5.49], [-9.76, 4.74, 5.47], [-4.71, 6.34, 7.62], [-5.97, 8.5, 7.6], [-2.18, 6.33, 7.56], [-3.43, 8.55, 7.62], [-12.27, 6.19, 7.54], [-0.87, 8.42, 7.52], [-9.79, 6.16, 7.55], [-11.0, 8.35, 7.55], [-7.26, 6.25, 7.58], [-8.51, 8.39, 7.54], [-4.67, 8.1, 9.74], [-1.04, 5.53, 9.58], [-3.45, 5.91, 9.71], [-11.14, 5.13, 9.7], [-12.22, 7.42, 9.65], [-8.52, 5.42, 9.6], [-9.72, 7.48, 9.66], [-5.99, 5.76, 9.69], [-7.22, 7.8, 9.62], [-13.31, 1.06, 9.86]]}, "notes_on_the_results": {"doubts": ["For S as an interstitial, or on a site beside an interstitial Cu atom, at the interface: at its highest point along [1-21] the two sides have sheared by 0.4 Å, which one defect couldn't do to a wide interface, so that barrier may depend on the cell's width."]}, "run_times": ["search for forms and paths on the learned potential PET-MAD, 28 runs (107 to 185 atoms): 2 to 6,499 s each on 8 vCPUs (AMD EPYC, Intel Xeon).", "search for forms and paths on the learned potential PET-MAD, 2 runs (183 to 185 atoms): 3,308 to 4,837 s each on 16 vCPUs (AMD EPYC, Intel Xeon).", "force constants on the learned potential PET-MAD, from which DFT's optimiser starts, 23 runs (183 to 185 atoms): 61 to 379 s each on 8 vCPUs (AMD EPYC, Intel Xeon).", "r²SCAN relaxations of forms, paths and saddles in the DFT code, 33 runs (183 to 185 atoms): 20 to 309 s each on one H100.", "r²SCAN single point, with a search for lower electronic states, in the DFT code, 25 runs (107 to 185 atoms): 41 to 64 s each on one H100.", "PBEsol stresses of the perfect crystal, for its lattice, in the DFT code (1 atoms): 4 s on 16 vCPUs (AMD EPYC).", "PBEsol single point, with a search for lower electronic states, in the DFT code, 11 runs (183 to 185 atoms): 25 to 35 s each on one H100.", "RPBE stresses of the perfect crystal, for its lattice, in the DFT code (1 atoms): 5 s on 16 vCPUs (AMD EPYC).", "RPBE single point, with a search for lower electronic states, in the DFT code, 11 runs (183 to 185 atoms): 27 to 33 s each on one H100.", "r²SCAN single point, with a search for lower electronic states, in the DFT code, 4 runs (107 to 184 atoms): 30 to 65 s each on one H200.", "PBEsol single point, with a search for lower electronic states, in the DFT code (184 atoms): 24 s on one H200.", "RPBE single point, with a search for lower electronic states, in the DFT code (184 atoms): 29 s on one H200.", "r²SCAN relaxations of forms, paths and saddles in the DFT code, 4 runs (107 to 108 atoms): 102 to 197 s each on 8 vCPUs (AMD EPYC).", "PBEsol single point, with a search for lower electronic states, in the DFT code, 4 runs (107 to 108 atoms): 311 to 346 s each on 8 vCPUs (AMD EPYC).", "RPBE single point, with a search for lower electronic states, in the DFT code, 4 runs (107 to 108 atoms): 335 to 354 s each on 8 vCPUs (AMD EPYC).", "r²SCAN single point, with a search for lower electronic states, in the DFT code (108 atoms): 371 s on 16 vCPUs (AMD EPYC)."]}